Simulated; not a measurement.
{"formula": "Ni3Ir13", "space_group": "Amm2", "property": "relaxed structure and formation energy", "method": {"name": "r²SCAN", "program": "dft", "known_error": "On magnetic metals in our tests, it missed measured formation enthalpies by 0.08 eV per atom and volumes by 2% on average. Its competing phases and elements may have used any of our builds. Put on one zero, their energies agreed within 0.13 meV per atom in nine of ten, but about one magnetic run in fifty ended in another state."}, "notes": ["A learned potential took the relaxation's first steps, and DFT finished it. No distortion of lower symmetry was looked for, except any that an order of spins or orbitals brings, so the crystal may be unstable against one.", "The values with spin–orbit coupling rest on a further run, with no atom moved and the spins started along c. All the others leave it out.", "The hull is built from a list of measured and predicted phases of these elements, in the same method. Most of those were relaxed by a learned potential and then loosely by DFT, which in a few left the potential's cell as it was.", "In our tests the cohesive energies of 22 transition metals missed by 0.4 eV per atom on average, and a compound carries its elements' errors in proportion.", "The states at the Fermi level are averaged over about 0.1 eV.", "A label such as Ni1 counts that element's sites, in the structure's order.", "The formation energy is relative to ferromagnetic fcc Ni and fcc Ir.", "Our list of phases has no other structure of this formula, so none was compared.", "r²SCAN can give a metal moments that are too large, or that the real one lacks, and can choose the wrong order."], "values": {"formation_energy_eV_per_atom": 0.072, "energy_above_hull_meV_per_atom": 80, "cohesive_energy_eV_per_atom": 6.59, "band_gap_eV": 0.0, "states_at_fermi_level_per_eV_per_atom": 1.09, "unenhanced_sommerfeld_coefficient_mJ_per_K2_per_mol_of_atoms": 2.56, "density_g_per_cm3": 20.27, "volume_Å3_per_atom": 13.7, "magnetic_order": "antiferromagnetic", "kind_of_order_is_decided_in_this_method": true, "net_moment_μB_per_formula_unit": 0.0, "formation_energy_with_spin_orbit_eV_per_atom": 0.065, "band_gap_with_spin_orbit_eV": 0.0, "states_at_fermi_level_with_spin_orbit_per_eV_per_atom": 1.13, "dimensions_of_bonding": 3, "is_polar": true, "nearest_neighbours_Å": {"Ni–Ir": 2.63, "Ir–Ir": 2.64}, "neighbours": {"Ni1": "10 Ir (4 at 2.63, 2 at 2.70 and 4 at 2.71 Å) and 2 Ni at 2.69 Å [anticuboctahedron]", "Ni2": "9 Ir at 2.63 to 2.71 Å and 3 Ni (1 at 2.69, 1 at 2.71 and 1 at 2.72 Å) [anticuboctahedron]", "Ir1, Ir2, Ir6 and Ir7": "10 Ir at 2.64 to 2.74 Å and 2 Ni at 2.63 to 2.71 Å [anticuboctahedron]", "Ir3": "8 Ir (4 at 2.65 and 4 at 2.69 Å) and 4 Ni at 2.71 Å [anticuboctahedron]", "Ir4": "11 Ir at 2.68 to 2.71 Å and 1 Ni at 2.71 Å [anticuboctahedron]", "Ir5": "3 Ni (2 at 2.64 and 1 at 2.70 Å) and 9 Ir (1 at 2.65, 4 at 2.68 and 4 at 2.71 Å) [anticuboctahedron]"}, "lowest_mixture_of_other_formulas": [{"formula": "Ir", "share_of_atoms": 0.625}, {"formula": "NiIr", "space_group": "I4_1/amd", "share_of_atoms": 0.375, "formation_energy_eV_per_atom": -0.021, "structure_is_from": "Alexandria"}], "energy_above_that_mixture_meV_per_atom": 80}, "structure": {"cell": {"a": 5.424, "b": 8.639, "c": 9.353}, "sites": [["Ni", "2a", 0, 0, 0], ["Ni", "4c", 0.2495, 0, 0.2487], ["Ir", "2a", 0, 0, 0.4986], ["Ir", "2b", 0.5, 0, 0.4992], ["Ir", "2b", 0.5, 0, 0.9976], ["Ir", "4c", 0.2501, 0, 0.7494], ["Ir", "4d", 0, 0.247, 0.3311], ["Ir", "4e", 0.5, 0.2463, 0.3314], ["Ir", "8f", 0.2479, 0.2461, 0.0828]], "relaxed_in": "r²SCAN", "before_relaxation": {"source": "a calculated one from the Alexandria database", "space_group": "Amm2", "cell": {"a": 5.465, "b": 8.727, "c": 9.415}, "sites": [["Ni", "2a", 0, 0, 0], ["Ni", "4c", 0.25, 0, 0.2492], ["Ir", "2a", 0, 0, 0.4995], ["Ir", "2b", 0.5, 0, 0.5007], ["Ir", "2b", 0.5, 0, 0.9991], ["Ir", "4c", 0.2494, 0, 0.7507], ["Ir", "4d", 0, 0.2462, 0.3306], ["Ir", "4e", 0.5, 0.2466, 0.3321], ["Ir", "8f", 0.2474, 0.2463, 0.0833]]}}, "run_times": {"relaxation_and_ground_state": ["The learned potential PET-OMat, first guess at the structure, which DFT may not use (16 atoms): 8 s on 4 vCPUs (AMD EPYC).", "r²SCAN single point (16 atoms, 48 k-points, spin-polarised): 47 s on 4 vCPUs (Intel Xeon Platinum 8259CL).", "r²SCAN single point (16 atoms, 448 k-points, spin-polarised): 71 s on 16 vCPUs (AMD EPYC).", "r²SCAN relaxation (16 atoms, 180 k-points, spin-polarised, 5 steps): 5 s on one H100 GPU.", "r²SCAN single point, 11 runs (light settings): from 18 s (16 atoms, 200 k-points) to 11 min (32 atoms, 108 k-points, spin-polarised) on 4 vCPUs, summing to 49 min.", "r²SCAN single point, 7 runs (spin-polarised, light settings): from 26 s (16 atoms, 200 k-points) to 3.1 min (32 atoms, 126 k-points) on 16 vCPUs, summing to 11 min.", "r²SCAN single point, 2 runs (32 atoms, spin-polarised): 6 s (128 k-points, light settings) and 7 s (224 k-points) on one H100 GPU.", "r²SCAN relaxation (32 atoms, 100 k-points, spin-polarised, 4 steps): 1.9 min on 16 vCPUs (Intel Xeon 6975P-C).", "r²SCAN single point with band energies (32 atoms, 224 k-points, bands at 178 k-points, spin-polarised): 4.2 min on 16 vCPUs (AMD EPYC).", "r²SCAN single point with density of states (32 atoms, 50 k-points, 400-point k-mesh for the density of states, spin-polarised): 92 s on 16 vCPUs (AMD EPYC).", "r²SCAN+SOC single point with density of states (32 atoms, 50 k-points, 400-point k-mesh for the density of states): 21 s on one H100 GPU.", "Together these used 8.6 vCPU-hours and 38 s of an H100."]}}